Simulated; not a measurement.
{"formula": "Sc3ZrSn2", "space_group": "P-4m2", "property": "relaxed structure and formation energy", "method": {"name": "r²SCAN", "program": "dft", "known_error": "On alloys and other crystals with few anions or none in our tests, it missed measured formation enthalpies by 0.05 eV per atom and volumes by 1.5% on average. Its competing phases and elements may have used any of our builds. Put on one zero, their energies agreed within 0.13 meV per atom in nine of ten, but about one magnetic run in fifty ended in another state."}, "notes": ["A learned potential took the relaxation's first steps, and DFT finished it. No distortion of lower symmetry was looked for, except any that an order of spins or orbitals brings, so the crystal may be unstable against one.", "The values with spin–orbit coupling rest on a further run, with no atom moved and the spins started along c. All the others leave it out.", "The hull is built from a list of measured and predicted phases of these elements, in the same method. Most of those were relaxed by a learned potential and then loosely by DFT, which in a few left the potential's cell as it was.", "In our tests the cohesive energies of 22 transition metals missed by 0.4 eV per atom on average, and a compound carries its elements' errors in proportion.", "The states at the Fermi level are averaged over about 0.1 eV.", "A label such as Sc1 counts that element's sites, in the structure's order.", "The formation energy is relative to hcp Sc (ferromagnetic in r²SCAN, unlike the real metal; the moments lower that metal by about 40 meV per Sc atom), ω-Zr (lower in r²SCAN than its usual form) and grey Sn.", "Our list of phases has no other structure of this formula, so none was compared.", "r²SCAN puts grey tin, the reference for Sn, about 0.1 eV per atom too far below white tin, the metal (against the real difference in Mehl et al., arXiv:2010.07168). So a metal's formation energy can be about 0.1 eV too high for each Sn atom, as our fit to measured intermetallics also finds, with a wide scatter. That changes its energy above the hull only where elemental Sn is a competing phase.", "r²SCAN can give a metal moments that are too large, or that the real one lacks, and can choose the wrong order."], "structure": {"cell": {"a": 4.257, "c": 7.885}, "sites": [["Sc", "1a", 0, 0, 0], ["Sc", "2g", 0, 0.5, 0.3379], ["Zr", "1b", 0.5, 0.5, 0], ["Sn", "2g", 0, 0.5, 0.7186]], "relaxed_in": "r²SCAN", "before_relaxation": {"source": "a calculated one from the Alexandria database", "space_group": "P-4m2", "cell": {"a": 4.258, "c": 7.872}, "sites": [["Sc", "1a", 0, 0, 0], ["Sc", "2g", 0, 0.5, 0.3364], ["Zr", "1b", 0.5, 0.5, 0], ["Sn", "2g", 0, 0.5, 0.7181]]}}, "values": {"formation_energy_eV_per_atom": -0.631, "energy_above_hull_meV_per_atom": 28, "cohesive_energy_eV_per_atom": 4.68, "band_gap_eV": 0.0, "states_at_fermi_level_per_eV_per_atom": 0.27, "unenhanced_sommerfeld_coefficient_mJ_per_K2_per_mol_of_atoms": 0.63, "density_g_per_cm3": 5.39, "volume_Å3_per_atom": 23.81, "magnetic_order": "antiferromagnetic", "kind_of_order_is_decided_in_this_method": true, "net_moment_μB_per_formula_unit": 0.0, "formation_energy_with_spin_orbit_eV_per_atom": -0.633, "band_gap_with_spin_orbit_eV": 0.0, "states_at_fermi_level_with_spin_orbit_per_eV_per_atom": 0.26, "dimensions_of_bonding": 3, "is_polar": false, "nearest_neighbours_Å": {"Sc–Sn": 3.0, "Sc–Zr": 3.01}, "neighbours": {"Sc1": "4 Zr at 3.01 Å, 4 Sn at 3.07 Å and 4 Sc at 3.41 Å [cuboctahedron]", "Sc2": "5 Sn (1 at 3.00 and 4 at 3.04 Å), 2 Sc at 3.41 Å and 2 Zr at 3.41 Å", "Zr": "8 Sc (4 at 3.01 and 4 at 3.41 Å) and 4 Sn at 3.07 Å [cuboctahedron]", "Sn": "7 Sc (1 at 3.00, 4 at 3.04 and 2 at 3.07 Å) and 2 Zr at 3.07 Å"}, "lowest_mixture_of_other_formulas": [{"formula": "Sc5Sn3", "space_group": "P6_3/mcm", "share_of_atoms": 0.8, "formation_energy_eV_per_atom": -0.753, "structure_is_from": "the Materials Project"}, {"formula": "Zr", "share_of_atoms": 0.111}, {"formula": "Zr5Sn3", "space_group": "P6_3/mcm", "share_of_atoms": 0.089, "formation_energy_eV_per_atom": -0.633, "structure_is_from": "the Materials Project"}], "energy_above_that_mixture_meV_per_atom": 28}, "notes_on_the_results": {"notes": ["It has no gap, as the valence and conduction bands overlap, by at least 0.54 eV.", "With spin–orbit coupling it has no gap, as the valence and conduction bands overlap by at least 0.55 eV. Without it there is none, as they overlap by at least 0.54 eV. The two overlaps come from different k-points, so a change in them needn't all be the coupling's."]}, "run_times": {"relaxation_and_ground_state": ["The learned potential PET-MAD, first guess at the structure, which DFT may not use (6 atoms): 14 s on 4 vCPUs (AMD EPYC).", "r²SCAN single point, 12 runs: from 8 s (6 atoms, 294 k-points, light settings) to 38 s (12 atoms, 196 k-points, spin-polarised, light settings) on 4 vCPUs (AMD EPYC), summing to 4.6 min.", "r²SCAN single point, 9 runs (spin-polarised): from 12 s (12 atoms, 150 k-points, light settings) to 64 s (24 atoms, 144 k-points, light settings) on 16 vCPUs (AMD EPYC), summing to 4.5 min.", "r²SCAN relaxation, 2 runs (spin-polarised): 13 s (6 atoms, 294 k-points, 5 steps) and 62 s (12 atoms, 400 k-points, 4 steps) on 16 vCPUs (AMD EPYC).", "r²SCAN single point (6 atoms, 294 k-points, spin-polarised, light settings): 51 s on 4 vCPUs (AMD EPYC).", "r²SCAN single point with band energies, 3 runs (12 atoms, 400 k-points, spin-polarised): from 38 s (bands at 19 k-points) to 73 s (bands at 160 k-points) on 16 vCPUs (AMD EPYC), summing to 2.5 min.", "r²SCAN single point with density of states (12 atoms, 64 k-points, 512-point k-mesh for the density of states, spin-polarised): 32 s on 16 vCPUs (AMD EPYC).", "r²SCAN+SOC single point with density of states (12 atoms, 64 k-points, 512-point k-mesh for the density of states): 68 s on 16 vCPUs (AMD EPYC).", "r²SCAN+SOC single point with band energies (12 atoms, 64 k-points, bands at 12 k-points): 35 s on 16 vCPUs (AMD EPYC).", "Together these used 3.2 vCPU-hours."]}}